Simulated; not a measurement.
{"formula": "SrCa(CO3)2", "space_group": "Pmc2_1", "property": "point defect", "of": {"defect": "F on O's site", "site": ["O", "2b", 0.5, 0.1504, 0.881]}, "method": {"name": "r²SCAN supercell at one k-point, searched from several starting structures in PBEsol, relaxed in VASP, given its energies by single points in our DFT code, corrected for its size, and set against HSE06's band edges", "program": "VASP 6.6.1 for the supercells' structures, with our DFT code for their energies, our DFT code for the band edges and the permittivity, and pydefect 0.10.1 for the correction", "known_error": "Twenty donors' levels were 0.15 eV from measured ones on average, but the seven deeper than 0.1 eV were 0.4 off and the worst 1.4; formation energies were 0.5 eV off for Schottky and Frenkel pairs, nearly all in halides, and a like calculation of neutral oxygen vacancies was 0.8 eV off. All those tests but the oxygen vacancies' had VASP's energies for the supercells, and not our DFT code's. The cells weren't relaxed again in our DFT code, which would usually change the energies only slightly. A capture's relaxation and emission peak are more sensitive to that."}, "notes": ["The remaining notes are on the crystal's structure and ground state.", "The gap in r²SCAN is typically 20 to 30% too narrow, by our tests."], "caution": "Some of these results are doubtful; see the notes after them.", "values": {"host_band_gap_eV": 6.79, "stable_charges": [1, 0, -1], "transition_levels": [{"charges": "+1/0", "above_valence_band_eV": 3.71, "below_conduction_band_eV": 3.08}, {"charges": "0/-1", "above_valence_band_eV": 3.95, "below_conduction_band_eV": 2.83}], "formation_energy_with_fermi_level_at_valence_band_top_eV": {"+1": -1.11, "0": 2.59, "-1": 6.55}, "formation_energy_with_fermi_level_in_mid_gap_eV": 2.28, "growth_for_these_energies": {"favours_the_defect": "most", "chemical_potentials_from_elements_at_0_K_eV": {"F": -3.35, "O": -2.05}, "in_equilibrium_with": ["elemental C", "solid CaCO₃ from the Materials Project", "solid CO₂ from the Materials Project", "solid CaF₂ from the Materials Project"]}, "unpaired_electrons": {"+1": 0, "0": 1, "-1": 0}, "capture_of_a_carrier": {"charge_before": 0, "captures": "hole", "zero_phonon_line_eV": 3.71, "relaxation_energy_eV": null, "mean_phonon_energy_meV": null, "huang_rhys_factor": null, "classical_barrier_to_nonradiative_capture_eV": null, "emission_peak_if_radiative_eV": null, "emission_width_at_300_K_eV": null}}, "structure": {"cell": {"a": 5.246, "b": 6.393, "c": 7.343}, "sites": [["Sr", "2a", 0, 0.1115, 0], ["Ca", "2b", 0.5, 0.4823, 0.2947], ["C", "2a", 0, 0.4139, 0.5835], ["C", "2b", 0.5, 0.0383, 0.3222], ["O", "2a", 0, 0.2436, 0.6702], ["O", "2b", 0.5, 0.1504, 0.881], ["O", "4c", 0.211, 0.4923, 0.041], ["O", "4c", 0.2884, 0.1372, 0.2967]], "relaxed_in": "r²SCAN", "starting_structure": "a calculated one from the Materials Project"}, "ground_state": {"method": "r²SCAN", "program": "our DFT code", "energy_above_hull_meV_per_atom": 3, "magnetic_order": "none"}, "notes_on_the_results": {"notes": ["Charges from +1 to −1 were calculated, in a supercell of 80 atoms whose images lie 10.5 Å apart. There, at one mean-value k-point, away from Γ, VASP relaxed twelve defect structures with PBEsol, and then, with r²SCAN, the best at each charge that the defect held. A relaxation stops, often at its first step in the second functional, once it is predicted to gain under 4 meV more in the first or 8 meV in the second, and that gain is counted. One that runs out of steps may have up to 50 meV left. The size correction (after Kumagai and Oba) uses a static permittivity of 6.3 to 9.4 by axis. Of three sites it is on the one that is lowest at a charge of +1, by 0.22 and 0.33 eV in PBEsol. Its other charges were started only there, and on another site its levels may differ. Of the four sites that O has, only three were calculated.", "Aligned by the mean electrostatic potential, HSE06's valence-band top lies 0.88 eV below r²SCAN's, and its conduction-band bottom 0.43 eV above r²SCAN's, whose gap is 5.48 eV with the supercell's settings. Unless it is said below, a deep level stays put while those edges move, so its depth changes by that edge's shift.", "The formation energies and levels are from single points in our DFT code with r²SCAN, at the same k-point, on the structures that VASP relaxed: the perfect cell's and the defect's at charges of +1, 0 and −1. The elements' energies are our DFT code's too, as the chemical potentials are. The structures, the spins, the orbitals that decide which states count and the relaxation that follows a capture are VASP's. So are r²SCAN's own gap and band edges above, and the energy by which the perfect crystal traps a carrier, which therefore compares only roughly with the energies here.", "At a charge of +1, it has 1 C at 1.44 Å, where O had 1 C at 1.28 Å. At a charge of 0, with one unpaired electron and 55% of the atoms' spin on one C, it has 1 C at 2.19 Å, 1 Ca at 2.28 Å, 2 Sr at 2.61 Å and 2 O at 2.63 Å, where O had 1 C at 1.28 Å, 1 Ca at 2.43 Å and 2 Sr at 2.78 Å, and lies 0.5 Å off the site. At a charge of −1, it has 1 Ca at 2.26 Å, 1 C at 2.46 Å, 2 Sr at 2.50 Å and 2 O at 2.55 Å, where O had 1 C at 1.28 Å and 1 Ca at 2.43 Å, and lies 0.6 Å off the site, and one C atom has moved 0.8 Å away from the defect's site.", "These energies put the crystal 3 meV per atom above its competing phases of other formulas, which is within the functional's error, so it is taken as level with them, which narrows the chemical potentials' range or fixes them.", "At a charge of 0 the defect can capture a hole from the valence-band top, which frees 3.71 eV. The energy that the atoms then give to phonons is uncertain, since before they move the captured carrier may lie partly in a band, so it isn't given, and nor is what follows from it. Any error in HSE06's gap passes into these energies. The hole is taken from its band's edge, though by this method it first traps itself in this crystal, by 0.97 eV, which would lower the zero-phonon line by as much.", "F₂ and O₂ are taken as no richer than at 1000 K and 1 bar, and all else is at 0 K. With the Fermi level less than 1.11 eV above the valence-band top, or less than 0.24 eV below the conduction-band bottom, its energy is below zero, so it would form until it had pushed the Fermi level back. The supercell's shape and volume were held, and the strain around this F reaches its images, so the formation energies may be too high or too low.", "Only the nearest neighbours are listed, so longer bonds may be left out. HSE06 often makes so wide a gap too narrow, by a few tenths of an eV or, in the widest, by over 2 eV, so levels may lie further from one edge or both than is given, and one just inside the true gap may be missed. The edges' error also passes into the formation energies of charged states, and of those with a shallow or localised carrier."]}, "run_times": {"this_property": ["Our DFT code, r²SCAN single point, 5 runs: from 16 s (80 atoms, 1 k-point) to 46 s (80 atoms, 1 k-point, spin-polarised) on 4 vCPUs, summing to 2.1 min.", "Our DFT code, HSE06 single point with band energies (20 atoms, 24 k-points, bands at 2 k-points): 55 s on 16 vCPUs (AMD EPYC).", "Our DFT code, r²SCAN single point with band energies (20 atoms, 72 k-points, bands at 4 k-points): 20 s on 4 vCPUs (AMD EPYC).", "Our DFT code, r²SCAN DFPT Γ-point phonons, permittivity and Born charges with their ground state (20 atoms, 54 k-points, further k-points of its own for the field's response): 51 s on 16 vCPUs (AMD EPYC).", "pydefect, finite-size charge corrections, 13 runs: 2 s each on 4 vCPUs (AMD EPYC), summing to 26 s.", "Its runs, timed or not, include those on the perfect crystal, and any on an element, but not those behind its hull of competing phases."]}}